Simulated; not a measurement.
{"subject": "A step of wet etching: the Si–O bond of SiH₂(GeH₃)–OH, attacked in water by H₃PO₄, with 3 further water molecules", "context": "The cluster is a free molecule that stands for one site of SiGe, with no lattice to hold it. The etchant is met in hot phosphoric acid. Clusters and etchants are crossed systematically, so this needn't be a workable etch, and one step's rate isn't a film's etch rate.", "cluster_smiles": "[GeH3][SiH2:1][OH:2]", "etchant_smiles": "[OH:3]P(O)(O)=O", "numbered_atoms": "1 is the centre, 2 leaves it, and 3 or an atom like it attacks. Protons on N, O, S and halogens are free to move, so the names are of the starting forms.", "total_charge": 0, "method": {"search": "A learned potential (OrbMol-v2), with a correction for the solvent that we fitted to DFT, searched at random for the complexes, intermediates and saddles, with protons passing directly or by way of the other molecules. It kept only paths on which the named etchant breaks the named bond, though a water may bind the centre too, and which leave the cluster's other bonds whole. So an attack by another of the molecules, on another bond or on a capping group may be faster. Most of that search ran on a quicker network that we taught to copy the potential, which then refined the lowest. All structures are closed shells, so no path by way of radicals, or of the solid's own electrons and holes, was searched.", "structures_and_vibrations": "B3LYP-D4 in PySCF, in a C-PCM continuum of water with SMD's radii (but at least 2 Å for metals), then converged the lowest candidates, followed each saddle downhill to both its ends by relaxations in short steps, and gave the vibrations, by differences of its forces. Its basis is def2-SVP on H to F, and def2-TZVP on heavier atoms without the main groups' f functions, with diffuse functions on N, chalcogens and halogens. Every structure, vibration and energy here is from DFT or beyond. ", "energies": "Final energies are single points by PySCF, in the def2-TZVPD basis with density fitting, in SMD's continuum of water at 25 °C, with SMD18's radii for Br and I and at least 2 Å for each metal. Elements past Kr have def2's scalar-relativistic core potentials, and there is no other relativity, no spin–orbit coupling and no counterpoise correction. The second continuum is C-PCM, with 1.2 times the van der Waals radii (1.32 Å for H, and at least 2.4 Å for metals) and no surface tensions. The values in a vacuum are on the same structures. There most ions with two or more negative charges don't bind their last electrons, which only the basis holds in. CCSD(T) is a composite estimate of its basis limit in a vacuum, with ωB97M-V's solvation energy added: Hartree–Fock in quadruple zeta, MP2's correlation extrapolated from triple and quadruple zeta (both by PySCF), and Psi4's DLPNO-CCSD(T) less its local MP2 in triple zeta, with its normal cut-offs, but for a tight one on pairs and looser ones on triples. The bases are jun-cc-pV(n+d)Z for H, B to F and Al to Cl, cc-pwCVnZ for the d block, and aug-cc-pwCVnZ less its highest diffuse shell for the heavier p block, with core potentials from Cu on. The d block's outer cores and the heavier p block's d shells are correlated, and other cores are frozen. On 14 small reactions of ours, the local approximation was 0.014 eV (0.6% of their mean size) from canonical CCSD(T) on average, and at most 0.04 eV (3%), and bound every complex a little too weakly.", "charges_and_bond_orders": "Charges, Wiberg's bond orders (both in intrinsic atomic orbitals) and frontier levels are ωB97M-V's in SMD. Atoms are numbered by their lines in that point's own structure, and angles are in degrees.", "free_energies": "A free energy adds to each method's energy the zero-point and thermal terms of a rigid rotor and harmonic oscillator, with Grimme's free-rotor entropy for soft modes, at 1 mol/L. Each state is the lowest arrangement that was found for it, with no symmetry number or entropy of conformers, so values are for one bond. Changes of conformer and of hydrogen bonds, the moves of protons away from an intermediate's centre or within the reactants' and products' complexes, and a metal's uptake of water are all taken to be fast.", "barriers_and_rates": "The barrier is the largest rise in free energy along the path, from the separate reactants, their complex, or any intermediate that is reached before that rise's top. B3LYP-D4, with estimated thermal terms, judges which minima off the path are so reached. But where such a minimum seemed deep enough to raise the barrier, and its way in lay within about 30 kJ/mol of that top, ωB97M-V at 25 °C settles it for all methods. Every method's barrier is along the path that is lowest by ωB97M-V, which needn't be its own lowest. Rates are Eyring's, with no tunnelling or recrossing. The continuum is that of pure water at 25 °C at every temperature, which is a rough stand-in for a hot or concentrated bath, and its own entropy is counted in the energy. Bringing molecules together costs a gas's entropy here, so a barrier from the separate reactants probably grows too fast with temperature, by roughly 15 kJ/mol in 100 K, and these rates give no reliable activation energy."}, "known_errors": "These calculations missed their check against measurements, in every method. On 31 measured rates of molecules in water, ωB97M-V's barriers are 13 kJ/mol (17%) off on average, which is over a hundredfold in rate. It orders 49 of 53 clearly different pairs of molecules' rates rightly, but its differences are about as far off as the measured ones are large. Against 19 etch rates of Si, Ge and their compounds, each taken as one site's barrier, it's 27 kJ/mol (30%) off, and orders only 16 of 21 clear pairs rightly, so it doesn't predict selectivities. Its 22 activation energies are 30 kJ/mol (51%) too low on average. No molecule tested an oxidation, fluoride's attack on Si, or any bond of Si or Ge but Si–O, and nothing tested HfO₂, ZrO₂, a low-k film or any III–V compound but AlN. For Si–O bonds, ωB97M-V's barriers are 13 kJ/mol (19%) too high on average for four methylsiloxanes with H₃O⁺ and OH⁻, but 30 (30%) too low against six etch rates of silica. In our own tests, three new searches in place of the one, with an earlier and less thorough way of following them up, moved 102 barriers by 4 kJ/mol (6%) on average, 13 of them by over 10, and by at most 26. Converging and vibrating the structures again in a triple-zeta basis on every atom moved 21 smaller cases' barriers by 1.2 kJ/mol (1.4%) on average, and by at most 4. The forces leave out the grid's response. Adding it, on a finer grid, moved 34 structures' free energies by 0.3 kJ/mol on average (0.4% of a typical barrier), and by at most 3.", "separate_reactants": {"about": "The zero of every level is the cluster alone at 1 mol/L, and the etchant together with its waters at 1 mol/L, each in the continuum.", "cluster": {"centre": "Si2", "centre's_charge": 0.92, "centre's_neighbours": [{"atoms": "Si2–O1", "group": "OH, which leaves", "length_ang": 1.669, "bond_order": 0.75, "charge": -0.91, "hydrogen_bonds_accepted": 0}, {"atoms": "Si2–Ge3", "group": "GeH₃", "length_ang": 2.392, "bond_order": 0.96, "charge": 0.18, "angle_from_the_leaving_atom": 112}, {"atoms": "Si2–H5", "group": "H", "length_ang": 1.482, "bond_order": 0.93, "charge": -0.16, "angle_from_the_leaving_atom": 105}, {"atoms": "Si2–H6", "group": "H", "length_ang": 1.488, "bond_order": 0.9, "charge": -0.18, "angle_from_the_leaving_atom": 110}], "highest_filled_eV": -9.682, "lowest_empty_eV": 0.951}, "etchant_with_its_waters": {"molecules": "H₃PO₄ + 3 H₂O", "highest_filled_eV": -11.023, "imaginary_modes_counted_as_real_per_cm": ["14i"]}}, "mechanism": "direct: no adduct of the new group was found to lie on the path", "lowest_path_found": [{"point": "the reactants' complex", "molecules": "H₃PO₄ + GeSiH₆O + 3 H₂O", "free_energy_at_25_C_kJ_per_mol": {"ωB97M-V": 24.0, "PBE0-D3(BJ)": 19.8, "r²SCAN-D4": 20.4, "LC-ωPBE-D3(BJ)": 23.4, "ωB97M-V in C-PCM": 26.6}, "energy_without_thermal_terms_by_ωB97M-V_kJ_per_mol": -38.5, "centre": "Si2", "centre's_charge": 0.89, "centre's_neighbours": [{"atoms": "Si2–O3", "group": "OH, which leaves", "length_ang": 1.675, "bond_order": 0.72, "charge": -0.88, "hydrogen_bonds_accepted": 1}, {"atoms": "Si2–Ge1", "group": "GeH₃", "length_ang": 2.392, "bond_order": 0.97, "charge": 0.18, "angle_from_the_leaving_atom": 111}, {"atoms": "Si2–H15", "group": "H", "length_ang": 1.482, "bond_order": 0.93, "charge": -0.15, "angle_from_the_leaving_atom": 106}, {"atoms": "Si2–H16", "group": "H", "length_ang": 1.487, "bond_order": 0.91, "charge": -0.17, "angle_from_the_leaving_atom": 109}]}, {"point": "saddle 1", "what": "Between the two ends of its descents, Si2–O7 forms, Si2–O3 breaks, H20 moves from O11 to O3, H21 moves from O8 to O9 and H26 moves from O9 to O11.", "unstable_mode_per_cm": "323i", "that_mode_mostly_changes": ["O9–H26", "O11–H26"], "free_energy_at_25_C_kJ_per_mol": {"ωB97M-V": 67.4, "PBE0-D3(BJ)": 63.4, "r²SCAN-D4": 60.5, "LC-ωPBE-D3(BJ)": 64.6, "ωB97M-V in C-PCM": 80.5}, "energy_without_thermal_terms_by_ωB97M-V_kJ_per_mol": 13.6, "centre": "Si2", "centre's_charge": 0.87, "centre's_neighbours": [{"atoms": "Si2–O3", "group": "OH, which leaves", "length_ang": 1.708, "bond_order": 0.66, "charge": -0.87, "hydrogen_bonds_accepted": 1}, {"atoms": "Si2–Ge1", "group": "GeH₃", "length_ang": 2.386, "bond_order": 0.97, "charge": 0.19, "angle_from_the_leaving_atom": 107}, {"atoms": "Si2–O7", "group": "O(P)", "length_ang": 2.827, "bond_order": 0.08, "charge": -1.09, "hydrogen_bonds_accepted": 0, "angle_from_the_leaving_atom": 164}, {"atoms": "Si2–H15", "group": "H", "length_ang": 1.484, "bond_order": 0.92, "charge": -0.16, "angle_from_the_leaving_atom": 109}, {"atoms": "Si2–H16", "group": "H", "length_ang": 1.467, "bond_order": 0.93, "charge": -0.16, "angle_from_the_leaving_atom": 98}], "other_changing_bonds": [{"atoms": "O3–H20", "length_ang": 1.624, "bond_order": 0.14}, {"atoms": "O8–H21", "length_ang": 1.527, "bond_order": 0.19}, {"atoms": "O9–H21", "length_ang": 1.029, "bond_order": 0.65}, {"atoms": "O9–H26", "length_ang": 1.278, "bond_order": 0.36}, {"atoms": "O11–H26", "length_ang": 1.152, "bond_order": 0.48}]}, {"point": "the products' complex", "molecules": "GeSiH₇PO₄ + 4 H₂O", "free_energy_at_25_C_kJ_per_mol": {"ωB97M-V": 9.4, "PBE0-D3(BJ)": 1.9, "r²SCAN-D4": 3.8, "LC-ωPBE-D3(BJ)": 6.0, "ωB97M-V in C-PCM": 11.5}, "energy_without_thermal_terms_by_ωB97M-V_kJ_per_mol": -51.4, "centre": "Si2", "centre's_charge": 0.87, "centre's_neighbours": [{"atoms": "Si2–O3", "group": "OH₂, which leaves", "length_ang": 5.202, "bond_order": 0, "charge": -0.75, "hydrogen_bonds_accepted": 1}, {"atoms": "Si2–Ge1", "group": "GeH₃", "length_ang": 2.388, "bond_order": 0.97, "charge": 0.2}, {"atoms": "Si2–O4", "group": "O(P)", "length_ang": 1.684, "bond_order": 0.67, "charge": -0.97, "hydrogen_bonds_accepted": 0}, {"atoms": "Si2–H15", "group": "H", "length_ang": 1.48, "bond_order": 0.93, "charge": -0.14}, {"atoms": "Si2–H16", "group": "H", "length_ang": 1.483, "bond_order": 0.92, "charge": -0.16}]}], "barrier": {"at_25_C_kJ_per_mol": {"ωB97M-V": 67.4, "PBE0-D3(BJ)": 63.4, "r²SCAN-D4": 60.5, "LC-ωPBE-D3(BJ)": 64.6, "ωB97M-V in C-PCM": 80.5}, "range_over_the_methods_kJ_per_mol": 20.0, "that_range_as_percent_of_ωB97M-V's_barrier": 30, "by_ωB97M-V_it_runs": "from the separate reactants to saddle 1", "its_parts_by_ωB97M-V_kJ_per_mol": {"energy_in_a_vacuum": 23.5, "the_continuum": -9.9, "zero_point_energy": 0.9, "thermal_enthalpy": -2.2, "minus_T_times_entropy": 55.1}, "the_same_rise_by_the_structures'_B3LYP-D4_kJ_per_mol": 64.9}, "rates": [{"celsius": 25, "barrier_by_ωB97M-V_kJ_per_mol": 67.4, "log10_of_the_rate_per_second_with_1_mol_per_L_of_etchant": {"ωB97M-V": 1.0, "PBE0-D3(BJ)": 1.7, "r²SCAN-D4": 2.2, "LC-ωPBE-D3(BJ)": 1.5, "ωB97M-V in C-PCM": -1.3}, "log10_of_the_dilute_rate_constant_from_the_separate_reactants_by_ωB97M-V_L_per_mol_s": 1.0}, {"celsius": 80, "barrier_by_ωB97M-V_kJ_per_mol": 77.9, "log10_of_the_rate_per_second_with_1_mol_per_L_of_etchant": {"ωB97M-V": 1.3, "PBE0-D3(BJ)": 1.9, "r²SCAN-D4": 2.4, "LC-ωPBE-D3(BJ)": 1.8, "ωB97M-V in C-PCM": -0.6}}, {"celsius": 160, "barrier_by_ωB97M-V_kJ_per_mol": 93.2, "log10_of_the_rate_per_second_with_1_mol_per_L_of_etchant": {"ωB97M-V": 1.7, "PBE0-D3(BJ)": 2.2, "r²SCAN-D4": 2.5, "LC-ωPBE-D3(BJ)": 2.0, "ωB97M-V in C-PCM": 0.1}}], "net_reaction": {"about": "That bond's reaction with the neutral reagent, between separate molecules in the continuum with no explicit water, each at 1 mol/L but for water, which is pure. Against eight measured equilibria, ωB97M-V's net reactions are 28 kJ/mol (109%) too favourable for the four in which HF replaces a borate's OH, and 6 (47%) off on average for the rest.", "smiles": "O=P(O)(O)O + O[SiH2][GeH3] >> O + O=P(O)(O)O[SiH2][GeH3]", "free_energy_at_25_C_kJ_per_mol": {"ωB97M-V": 4.0, "PBE0-D3(BJ)": 4.0, "r²SCAN-D4": 6.8, "LC-ωPBE-D3(BJ)": 0.7, "CCSD(T)": 2.2, "ωB97M-V in C-PCM": 6.5}, "energy_without_thermal_terms_by_ωB97M-V_kJ_per_mol": -15.8}, "other_saddles_or_held_points": {"about": "These are the structures' own B3LYP-D4 energies, with no thermal terms, above the reactants' complex. None is on the paths above.", "list": [{"between": ["the reactants' complex", "an adduct"], "is_a_saddle": true, "energy_kJ_per_mol": 52.8, "changing_bonds_ang": ["Si–O 1.98", "O–H 1.30", "O–H 1.14"]}, {"between": ["the products' complex", "an adduct"], "is_a_saddle": true, "energy_kJ_per_mol": 66.7, "changing_bonds_ang": ["Si–O 2.16", "O–H 1.15", "O–H 1.27"]}, {"between": ["the reactants' complex", "an adduct"], "is_a_saddle": true, "energy_kJ_per_mol": 73.5, "changing_bonds_ang": ["Si–O 2.31", "O–H 1.19", "O–H 1.24"]}]}, "starts_in_the_search": 9159, "series": ["Si–OH, with H or GeH₃ on the centre, in which what changes is the number of GeH₃ groups on the centre", "SiH₂(GeH₃)–OH with each etchant"], "structures_ang": {"the separate cluster": ["O 0.333 -1.542 1.382", "Si -0.451 -0.952 0.032", "Ge 0.114 1.328 -0.421", "H 1.301 -1.498 1.406", "H -1.893 -1.094 0.346", "H -0.136 -1.789 -1.157", "H 1.632 1.480 -0.653", "H -0.284 2.247 0.753", "H -0.616 1.819 -1.689"], "the reactants' complex": ["Ge 0.575 -1.944 2.582", "Si -0.330 -2.776 0.530", "O -1.213 -1.591 -0.259", "O 1.719 -0.007 -0.631", "P 1.349 -0.006 -2.158", "O -0.213 -0.228 -2.243", "O 1.550 1.446 -2.741", "O 2.169 -0.979 -2.910", "O 0.104 3.304 -1.500", "O -2.081 0.365 1.364", "O 0.328 1.645 0.756", "H 1.203 -3.100 3.389", "H -0.548 -1.320 3.439", "H 1.654 -0.871 2.347", "H 0.726 -3.200 -0.419", "H -1.209 -3.943 0.806", "H -1.627 -0.890 0.313", "H 1.163 0.624 -0.040", "H -0.612 -0.787 -1.502", "H 1.003 2.167 -2.307", "H -0.774 3.446 -1.889", "H 0.511 4.185 -1.459", "H -2.923 0.815 1.191", "H -2.123 0.078 2.292", "H 0.140 2.317 0.065", "H -0.543 1.249 0.983"], "saddle 1": ["Ge -1.095 -0.261 -2.759", "Si -1.811 -0.018 -0.496", "O -2.323 1.601 -0.312", "O 1.161 -2.373 1.568", "P 1.113 -2.141 -0.016", "O 2.112 -3.295 -0.540", "O -0.267 -2.385 -0.546", "O 1.795 -0.840 -0.361", "O 1.550 1.394 0.854", "O 0.708 -0.201 3.041", "O -0.158 2.999 0.213", "H 0.418 -0.029 -2.928", "H -1.447 -1.648 -3.331", "H -1.822 0.796 -3.629", "H -2.948 -0.918 -0.178", "H -0.804 -0.044 0.571", "H -2.927 1.982 -0.970", "H 0.946 -1.564 2.121", "H 1.704 -4.176 -0.569", "H -1.039 2.540 0.017", "H 1.626 0.515 0.325", "H 2.428 1.808 0.860", "H 0.974 0.499 2.408", "H -0.239 -0.057 3.190", "H -0.306 3.588 0.973", "H 0.652 2.231 0.496"], "the products' complex": ["Ge -2.094 1.111 1.327", "Si -1.560 1.283 -0.993", "O -0.651 -3.743 -0.011", "O -0.622 -0.014 -1.517", "P 0.736 -0.711 -1.115", "O 1.830 -0.141 -2.069", "O 1.014 -0.514 0.340", "O 0.617 -2.188 -1.576", "O -0.213 -2.175 2.146", "O 2.365 2.322 -1.615", "O 1.832 2.026 1.027", "H -0.874 1.395 2.220", "H -2.637 -0.296 1.646", "H -3.194 2.144 1.652", "H -2.776 1.212 -1.834", "H -0.820 2.531 -1.298", "H 0.103 -2.837 -0.953", "H 0.223 -1.503 1.569", "H -0.202 -4.596 0.097", "H 1.519 1.101 0.888", "H -1.029 -1.748 2.450", "H -0.548 -3.273 0.861", "H 2.054 0.857 -1.931", "H 1.711 2.899 -2.041", "H 1.057 2.496 1.373", "H 2.160 2.363 -0.643"]}, "run_times": ["search by a learned potential (OrbMol-v2) plus a model of solvation (26 atoms): 638 s on 32 vCPUs (Intel Xeon).", "convergence of saddles, with the descents to their ends, by B3LYP-D4 in C-PCM water, in PySCF, 7 runs (26 atoms): 739 to 1,551 s each on 8 vCPUs (AMD EPYC, Intel Xeon).", "relaxation of the lowest candidates by B3LYP-D4 in C-PCM water, in PySCF, 3 runs (14 to 26 atoms): 234 to 663 s each on 8 vCPUs (AMD EPYC, Intel Xeon).", "vibrations by B3LYP-D4 in C-PCM water, in PySCF, 5 runs (14 to 26 atoms): 200 to 1,344 s each on 16 vCPUs (AMD EPYC, Intel Xeon).", "def2-TZVPD single points in PySCF, in four functionals in SMD water, and in ωB97M-V also in C-PCM and a vacuum, 10 runs (3 to 26 atoms): 18 to 1,462 s each on 4 vCPUs (AMD EPYC, Intel Xeon).", "search by a learned potential (OrbMol-v2) plus a model of solvation, 3 runs (3 to 9 atoms): 10 to 161 s each on 4 vCPUs (AMD EPYC).", "relaxation of the lowest candidates by B3LYP-D4 in C-PCM water, in PySCF, 4 runs (3 to 17 atoms): 17 to 276 s each on 4 vCPUs (AMD EPYC).", "vibrations by B3LYP-D4 in C-PCM water, in PySCF, 3 runs (3 to 9 atoms): 7 to 129 s each on 4 vCPUs (AMD EPYC).", "search by a learned potential (OrbMol-v2) plus a model of solvation, 2 runs (14 to 17 atoms): 134 to 428 s each on 16 vCPUs (AMD EPYC, Intel Xeon)."]}